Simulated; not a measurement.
{"material": "amorphous SiO₂/largely crystalline HfO₂ with an oxide layer of 75% Y and 25% Ge", "family": "dipole layers between amorphous silica and largely crystalline hafnia", "design": {"dopant": "Y", "codopant": "Ge", "share": 25}, "added_cations_1e14_per_cm2": {"Ge": 1.81, "Y": 5.44}, "method": "Learned potentials made this structure. NEP89 quenched the two films, and PET-MAD relaxed them, and then, with every mass set to 25 u, melted the middle of the stack at 5000 K, held it at 3200 K for 4.5 ps, cooled it to 1400 K in 9 ps and then to 100 K, and relaxed it. r²SCAN at 500 eV (PAW, Γ point, dipole correction) then relaxed it for up to 12 steps, towards 0.12 eV/Å. Atoms tagged 0 stayed where the potentials put them, and those tagged 2 moved as one body. The undoped stacks' and crystalline oxides' values were calculated beforehand in the DFT code, with the same PAW files. A threshold shift is the vacuum step of a blank, which is the same stack with a layer of HfO₂, less this stack's.", "check_against_measurements": "This method missed its check: for six elements, differences between mean shifts were 0.32 V off, where 0.25 was allowed and predicting no change gives 0.44. That supports a large change's direction, and not its size. The other quantities are unchecked. No measured shift was compared for Ge. Measured with Y alone, in other stacks: −0.14 V for 0.1 nm of its oxide, and −0.22 V for 0.7 nm (Zheng et al., IEEE Transactions on Electron Devices, 2022).", "limits": "There is no silicon channel, gate metal or fixed charge, and the layer was put at the interface by hand. The potentials have no explicit long-range electrostatics. PET-MAD's energies favour large dipoles more than r²SCAN's do, so it probably exaggerates differences between layers. The slab's free faces can set its gap. The melt's height is fixed by an assumed volume for each oxide, which the added thickness mostly repeats.", "note": "This is one small glass. Its step scatters from glass to glass by 0.6 to 1.2 V, depending on the layer, so only the mean of many is a prediction. A state's shares are as the DFT code divides it among the atoms, and another division would give other shares.", "zero_of_the_shifts": "The blank only adds HfO₂ to HfO₂, which should shift nothing, yet its vacuum step lies 0.26 ± 0.05 V from that of the stack with no layer, for an unknown cause. So the zero of these shifts is unsure by about that much, and those from the blank were mostly more negative than the measured ones.", "threshold_shift_of_all_cells_V": {"mean": -0.322, "standard_error": 0.075, "cells": 128, "mean_from_the_stack_with_no_layer": -0.057}, "r2SCAN": {"vacuum_step_hafnia_less_silica_eV": -0.862, "slab_gap_eV": 4.158, "highest_filled_state_shares": {"O": 0.95, "Si": 0.0, "Hf": 0.04, "Y": 0.01, "Ge": 0.0}, "lowest_empty_state_shares": {"O": 0.4, "Si": 0.0, "Hf": 0.6, "Y": 0.0, "Ge": 0.0}, "threshold_shift_V": -0.96, "largest_force_left_eV_per_angstrom": 0.301, "dopants": {"Ge": {"effective_coordination_number": 3.94, "oxygen_bond_angstrom": 1.749, "share_of_its_oxygens_on_Si": 0.14, "share_of_its_oxygens_on_Hf": 0.43}, "Y": {"effective_coordination_number": 4.82, "oxygen_bond_angstrom": 2.232, "share_of_its_oxygens_on_Si": 0.74, "share_of_its_oxygens_on_Hf": 0.3}}, "Si_O_Si_bridges": 38, "oxygens_on_one_Si": 21, "O_O_bonds": 0}, "structure_from_the_learned_potentials": {"cell_angstrom": [10.5, 10.5, 29.0], "elements": "O O Si O O O O O O Si Si Si Si O O Si O Si O O O Si Si O O Si O O Si O O O O Si O Si Si O O Si O O O O O O O O Si O O O Si O O O O Si Si Si Si O Si Si O O O O O Si O O Hf O O Hf O Hf Hf O O O Hf Hf O O Hf O Hf O Hf O O O Hf O Hf O O O O O Hf O O O O O O O O O O O O O O O O Hf O O Hf Hf O O O Hf O O Hf Hf O O O Hf O O Hf Hf O Hf Hf Hf Y Ge O Y O O Y O Y O Ge O O Y Y O O O O O O", "tags": "110010010100100011101110111010101001111001101001011001010110000100111010212121212121211122222212111112212222111211112111111211222211222212212122111111111111111111111", "positions_angstrom": [[9.389, 2.598, 13.183], [4.272, 8.702, 9.785], [0.344, 5.976, 6.119], [9.718, 9.804, 5.308], [2.936, 2.186, 8.711], [4.152, 6.838, 7.806], [7.251, 0.693, 5.192], [8.329, 4.53, 11.654], [0.529, 8.757, 7.426], [6.949, 0.258, 11.244], [0.458, 9.596, 8.799], [3.5, 6.407, 6.379], [3.813, 5.145, 13.764], [6.832, 5.11, 6.669], [0.654, 3.058, 7.851], [5.507, 4.121, 6.538], [6.871, 10.459, 9.655], [9.365, 8.959, 11.174], [8.315, 5.568, 9.203], [6.113, 8.684, 7.812], [0.134, 9.976, 11.882], [4.028, 3.37, 9.217], [9.092, 5.665, 10.685], [4.323, 5.068, 5.922], [9.19, 9.236, 14.755], [1.569, 2.559, 16.431], [0.35, 5.798, 14.081], [5.189, 3.599, 8.046], [1.346, 2.01, 8.868], [5.562, 2.706, 5.666], [9.174, 7.312, 11.208], [8.28, 10.356, 7.395], [6.827, 3.256, 13.545], [6.818, 10.139, 8.079], [4.544, 0.043, 5.276], [1.256, 0.76, 11.644], [2.275, 9.346, 16.402], [5.562, 0.09, 12.04], [9.602, 9.308, 9.613], [5.759, 1.071, 5.829], [3.595, 9.379, 7.426], [2.919, 7.962, 11.824], [3.091, 6.087, 14.86], [9.48, 6.137, 7.049], [1.392, 3.876, 15.487], [8.721, 3.647, 7.4], [3.735, 7.748, 5.417], [1.642, 8.847, 9.667], [0.486, 8.895, 5.792], [7.414, 1.846, 11.512], [0.172, 5.23, 10.857], [1.92, 6.02, 6.597], [4.563, 8.34, 8.23], [4.275, 3.688, 14.323], [1.916, 9.595, 5.348], [3.158, 4.72, 9.432], [0.292, 7.362, 5.223], [2.928, 9.042, 10.637], [4.26, 0.931, 15.819], [8.717, 0.44, 5.924], [3.476, 9.358, 5.798], [0.119, 4.393, 5.64], [10.071, 3.192, 6.635], [8.03, 3.094, 12.466], [9.642, 1.796, 5.922], [0.574, 0.648, 8.422], [2.722, 0.02, 11.332], [0.982, 1.91, 10.499], [3.028, 1.894, 16.32], [8.234, 5.179, 7.536], [8.082, 9.706, 11.796], [5.866, 0.78, 7.425], [6.59, 5.888, 22.281], [8.287, 5.46, 18.069], [4.841, 7.002, 21.99], [6.532, 6.677, 17.997], [6.589, 4.515, 23.753], [4.922, 4.091, 19.591], [1.342, 3.225, 23.381], [7.97, 7.775, 19.163], [3.092, 4.516, 23.752], [6.636, 0.031, 20.073], [8.341, 8.475, 23.377], [1.298, 5.976, 15.738], [1.344, 9.73, 21.794], [1.676, 9.554, 14.904], [8.223, 4.154, 19.66], [8.299, 2.837, 17.913], [3.09, 5.888, 22.279], [3.09, 9.765, 23.753], [10.091, 0.642, 22.277], [10.091, 4.518, 23.754], [3.091, 2.075, 23.808], [6.591, 7.324, 23.806], [1.438, 9.834, 19.655], [1.342, 4.479, 21.797], [9.783, 6.788, 18.507], [10.05, 5.652, 20.13], [4.666, 5.589, 18.185], [5.613, 3.32, 17.812], [2.352, 7.751, 16.79], [8.339, 4.48, 21.798], [8.341, 3.224, 23.381], [6.03, 5.828, 15.999], [10.091, 2.076, 23.805], [3.09, 7.324, 23.804], [4.841, 1.753, 21.991], [10.091, 7.327, 23.805], [8.36, 0.316, 18.088], [10.072, 7.063, 16.414], [2.749, 4.828, 12.535], [8.339, 9.729, 21.793], [7.466, 7.904, 16.671], [10.052, 3.142, 19.785], [5.779, 1.436, 16.126], [3.042, 0.425, 20.224], [8.34, 7.004, 21.99], [2.912, 5.765, 20.168], [6.567, 5.525, 20.035], [6.537, 1.542, 18.306], [2.89, 8.465, 19.685], [10.164, 0.492, 20.001], [9.904, 1.776, 18.257], [6.59, 0.639, 22.281], [1.307, 5.726, 18.049], [3.135, 3.266, 19.726], [10.09, 9.768, 23.747], [1.342, 8.475, 23.377], [4.84, 9.726, 21.796], [1.342, 1.756, 21.99], [8.494, 9.587, 19.673], [1.43, 4.236, 19.646], [4.842, 4.477, 21.795], [6.592, 2.074, 23.807], [6.592, 9.766, 23.752], [4.841, 8.472, 23.38], [1.552, 10.115, 17.647], [8.341, 1.755, 21.99], [3.09, 0.639, 22.281], [3.22, 6.886, 18.523], [1.34, 7.004, 21.989], [4.669, 9.725, 19.672], [10.09, 5.89, 22.281], [4.842, 3.224, 23.379], [10.424, 0.334, 14.355], [8.688, 7.759, 15.448], [0.243, 1.583, 16.179], [0.643, 3.942, 13.147], [6.633, 2.826, 19.987], [5.105, 8.046, 18.587], [6.007, 3.649, 15.674], [4.837, 0.56, 18.309], [5.022, 2.243, 12.582], [7.93, 6.723, 14.209], [6.183, 6.778, 14.496], [4.645, 2.88, 10.61], [1.192, 2.912, 17.971], [2.233, 5.968, 10.776], [3.931, 9.34, 13.58], [5.202, 5.883, 13.282], [4.164, 0.902, 14.181], [10.371, 8.501, 19.382], [1.353, 1.536, 13.032], [3.83, 9.867, 16.164], [5.529, 8.351, 14.379]]}, "structure_after_r2SCAN": {"cell_angstrom": [10.5, 10.5, 29.0], "elements": "O O Si O O O O O O Si Si Si Si O O Si O Si O O O Si Si O O Si O O Si O O O O Si O Si Si O O Si O O O O O O O O Si O O O Si O O O O Si Si Si Si O Si Si O O O O O Si O O Hf O O Hf O Hf Hf O O O Hf Hf O O Hf O Hf O Hf O O O Hf O Hf O O O O O Hf O O O O O O O O O O O O O O O O Hf O O Hf Hf O O O Hf O O Hf Hf O O O Hf O O Hf Hf O Hf Hf Hf Y Ge O Y O O Y O Y O Ge O O Y Y O O O O O O", "tags": "110010010100100011101110111010101001111001101001011001010110000100111010212121212121211122222212111112212222111211112111111211222211222212212122111111111111111111111", "positions_angstrom": [[9.12, 2.537, 13.13], [4.272, 8.696, 9.789], [0.344, 5.976, 6.119], [9.718, 9.804, 5.308], [2.963, 2.117, 8.599], [4.152, 6.838, 7.806], [7.251, 0.693, 5.192], [8.386, 4.537, 11.612], [0.529, 8.757, 7.426], [6.981, 0.372, 11.174], [0.458, 9.596, 8.799], [3.5, 6.407, 6.379], [3.51, 5.017, 13.647], [6.832, 5.11, 6.669], [0.654, 3.058, 7.851], [5.507, 4.121, 6.538], [6.866, 10.383, 9.644], [9.33, 8.971, 11.089], [8.23, 5.597, 9.169], [6.113, 8.684, 7.812], [0.138, 9.956, 11.724], [4.016, 3.306, 9.181], [9.051, 5.713, 10.612], [4.323, 5.068, 5.922], [8.687, 9.304, 14.551], [1.017, 2.51, 16.064], [0.083, 5.814, 13.603], [5.189, 3.599, 8.046], [1.38, 2.0, 8.82], [5.562, 2.706, 5.666], [9.096, 7.338, 11.157], [8.28, 10.356, 7.395], [6.576, 3.218, 13.273], [6.818, 10.139, 8.079], [4.544, 0.043, 5.276], [1.235, 0.756, 11.595], [1.566, 9.326, 16.054], [5.663, 0.257, 12.035], [9.568, 9.262, 9.526], [5.759, 1.071, 5.829], [3.595, 9.379, 7.426], [2.798, 7.916, 11.757], [2.744, 6.003, 14.672], [9.48, 6.137, 7.049], [0.912, 3.827, 15.112], [8.721, 3.647, 7.4], [3.735, 7.748, 5.417], [1.662, 8.902, 9.632], [0.486, 8.895, 5.792], [7.548, 1.922, 11.168], [0.124, 5.27, 10.64], [1.92, 6.02, 6.597], [4.563, 8.34, 8.23], [4.088, 3.649, 14.254], [1.916, 9.595, 5.348], [3.108, 4.635, 9.372], [0.292, 7.362, 5.223], [2.925, 9.037, 10.624], [3.785, 0.857, 15.819], [8.717, 0.44, 5.924], [3.476, 9.358, 5.798], [0.119, 4.393, 5.64], [10.071, 3.192, 6.635], [7.848, 3.089, 12.287], [9.642, 1.796, 5.922], [0.574, 0.648, 8.422], [2.718, 0.003, 11.379], [1.054, 1.936, 10.456], [2.463, 1.838, 16.061], [8.234, 5.179, 7.536], [8.152, 9.842, 11.768], [5.866, 0.78, 7.425], [5.883, 5.852, 21.813], [7.574, 5.337, 17.63], [4.134, 6.965, 21.522], [5.86, 6.646, 17.696], [5.882, 4.479, 23.285], [4.222, 4.063, 19.151], [0.635, 3.188, 22.913], [7.212, 7.678, 18.95], [2.385, 4.479, 23.284], [5.889, 0.012, 19.575], [7.634, 8.438, 22.909], [0.844, 5.911, 15.344], [0.636, 9.693, 21.326], [1.088, 9.521, 14.526], [7.566, 4.109, 19.239], [7.624, 2.77, 17.326], [2.383, 5.852, 21.81], [2.383, 9.729, 23.285], [9.384, 0.605, 21.809], [9.384, 4.481, 23.286], [2.384, 2.038, 23.34], [5.884, 7.288, 23.338], [0.711, 9.763, 19.231], [0.635, 4.443, 21.329], [8.989, 6.779, 17.961], [9.334, 5.619, 19.626], [4.005, 5.578, 17.764], [4.981, 3.301, 17.44], [1.664, 7.725, 16.394], [7.632, 4.443, 21.33], [7.634, 3.188, 22.912], [5.638, 5.838, 15.706], [9.384, 2.04, 23.337], [2.383, 7.288, 23.335], [4.134, 1.716, 21.522], [9.384, 7.291, 23.337], [7.699, 0.276, 17.684], [9.577, 6.892, 15.933], [2.51, 4.612, 12.4], [7.632, 9.693, 21.325], [7.339, 7.786, 16.602], [9.334, 3.066, 19.302], [5.375, 1.426, 15.831], [2.337, 0.399, 19.722], [7.633, 6.967, 21.521], [2.239, 5.728, 19.73], [5.866, 5.494, 19.592], [5.946, 1.502, 17.914], [2.21, 8.439, 19.232], [9.476, 0.438, 19.566], [9.249, 1.714, 17.768], [5.883, 0.602, 21.812], [0.715, 5.659, 17.616], [2.447, 3.245, 19.291], [9.383, 9.731, 23.278], [0.635, 8.438, 22.909], [4.133, 9.69, 21.328], [0.635, 1.72, 21.522], [7.803, 9.508, 19.236], [0.736, 4.216, 19.182], [4.135, 4.441, 21.327], [5.885, 2.038, 23.338], [5.884, 9.729, 23.284], [4.134, 8.436, 22.911], [0.78, 10.099, 17.242], [7.634, 1.719, 21.521], [2.383, 0.602, 21.813], [2.534, 6.839, 18.098], [0.633, 6.968, 21.52], [3.946, 9.734, 19.169], [9.383, 5.853, 21.813], [4.135, 3.187, 22.911], [9.844, 0.396, 13.94], [8.243, 7.767, 15.094], [-0.327, 1.564, 15.784], [0.341, 3.891, 12.775], [6.004, 2.787, 19.581], [4.433, 8.059, 18.131], [5.913, 3.634, 15.526], [4.151, 0.558, 17.679], [4.674, 2.117, 12.601], [7.452, 6.783, 13.854], [5.719, 6.772, 14.197], [4.582, 2.79, 10.575], [0.529, 2.885, 17.568], [2.21, 5.908, 10.705], [3.35, 9.219, 13.652], [4.785, 5.848, 13.008], [3.742, 0.754, 14.117], [9.634, 8.454, 18.89], [1.121, 1.554, 12.955], [3.153, 9.762, 15.958], [5.091, 8.343, 14.336]]}, "run_times": ["melt and quench of 2 cells with the learned potential PET-MAD, 64 runs (165 atoms): 2,286 to 6,324 s each on 4 vCPUs (AMD EPYC, Intel Xeon).", "r²SCAN relaxation, 128 runs (165 atoms): 93 to 1,275 s each on 16 vCPUs (AMD EPYC, Intel Xeon).", "HSE06 single point, 4 runs (165 atoms): 415 to 929 s each on 16 vCPUs (AMD EPYC, Intel Xeon)."]}